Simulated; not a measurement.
{"formula": "Ca3Ag4Sn4", "space_group": "Immm", "property": "Bader charges", "method": {"name": "r²SCAN, with Bader's analysis of the density", "program": "our DFT code", "known_error": "In our tests on over 100 crystals, our DFT code's and VASP's mean charges of an element differed by 0.01 e in the median, and by about 0.3 e at most, in perchlorates, where our DFT code's match a calculation with all the electrons."}, "notes": ["Sites are numbered by element in the order of the structure's list, and are given only where an element's atoms differ by 0.05 e or more.", "A Bader charge is not an oxidation state: in a salt it's usually smaller, and in an alloy it also counts how the atoms share the space.", "Our own script averages the atoms' charges, and gives any maximum of the density on a bond between two like atoms of a non-metal or metalloid to those atoms.", "Electrons between the atoms, as in an electride, count as an atom's unless the density has a maximum there.", "The values leave out spin–orbit coupling.", "The remaining notes are on the crystal's structure and ground state.", "r²SCAN puts grey tin, the reference for Sn, about 0.1 eV per atom too far below white tin, the metal (against the real difference in Mehl et al., arXiv:2010.07168). So a metal's formation energy can be about 0.1 eV too high for each Sn atom, as our fit to measured intermetallics also finds, with a wide scatter. That changes its energy above the hull only where elemental Sn is a competing phase."], "structure": {"cell": {"a": 3.749, "b": 4.806, "c": 29.499}, "sites": [["Ca", "2a", 0, 0, 0], ["Ca", "4j", 0.5, 0, 0.3558], ["Ag", "4i", 0, 0, 0.2615], ["Ag", "4j", 0.5, 0, 0.094], ["Sn", "4i", 0, 0, 0.4506], ["Sn", "4j", 0.5, 0, 0.1872]], "relaxed_in": "r²SCAN", "starting_structure": "a calculated one from the Alexandria database"}, "values": {"mean_charges_e": {"Ca": 1.38, "Ag": -0.48, "Sn": -0.56}, "charges_of_unlike_sites_e": {"Ag1": -0.29, "Ag2": -0.66, "Sn1": -0.67, "Sn2": -0.45}, "mean_basin_volumes_Å3": {"Ca": 14.8, "Ag": 24.6, "Sn": 30.7}}, "ground_state": {"method": "r²SCAN", "program": "our DFT code", "energy_above_hull_meV_per_atom": 37, "magnetic_order": "none"}, "run_times": {"this_property": ["Our DFT code, r²SCAN single point with Bader charges (11 atoms, 392 k-points): 19 s on 16 vCPUs (AMD EPYC)."]}}